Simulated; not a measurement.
{"formula": "YPd2Zn2", "space_group": "P2_1/m", "property": "electric field gradients and quadrupole couplings", "method": {"name": "r²SCAN", "program": "our DFT code", "known_error": "In our tests on 74 crystals, 83 quadrupole couplings of various elements lay typically 10% from the measured ones, and within 25% four times in five, though small ones can be far off."}, "notes": ["The gradients are for atoms at rest. Vzz is the tensor's principal value of largest size. A coupling is the size of eQVzz/h, for the isotope's tabulated quadrupole moment Q (Stone, IAEA, INDC(NDS)-0833, 2021). A site's number counts its element's sites in the structure's order."], "caution": "Some of these results are doubtful; see the notes after them.", "values": {"sites": {"Y": {"Vzz_1e21_V_per_m2": 7.59, "asymmetry": 0.56}, "Pd1": {"Vzz_1e21_V_per_m2": 5.03, "asymmetry": 0.4, "isotope": "105Pd", "quadrupole_coupling_size_MHz": 80.2, "highest_NQR_line_MHz": 23.4}, "Pd2": {"Vzz_1e21_V_per_m2": 6.27, "asymmetry": 0.45, "isotope": "105Pd", "quadrupole_coupling_size_MHz": 100, "highest_NQR_line_MHz": 29.0}, "Zn1": {"Vzz_1e21_V_per_m2": -2.35, "asymmetry": 0.05, "Vzz_axis": "towards a neighbouring Pd", "isotope": "67Zn", "quadrupole_coupling_size_MHz": 6.94, "highest_NQR_line_MHz": 2.08}, "Zn2": {"Vzz_1e21_V_per_m2": 7.41, "asymmetry": 0.53, "Vzz_axis": "along c", "isotope": "67Zn", "quadrupole_coupling_size_MHz": 21.8, "highest_NQR_line_MHz": 6.25}}}, "structure": {"cell": {"a": 4.822, "b": 4.535, "c": 8.209, "beta": 98.92}, "sites": [["Y", "2e", 0.2156, 0.25, 0.265], ["Pd", "2e", 0.1188, 0.25, 0.9028], ["Pd", "2e", 0.7982, 0.25, 0.5105], ["Zn", "2e", 0.3288, 0.25, 0.6414], ["Zn", "2e", 0.6446, 0.25, 0.9923]], "relaxed_in": "r²SCAN", "starting_structure": "a calculated one from the Alexandria database"}, "ground_state": {"method": "r²SCAN", "program": "our DFT code", "energy_above_hull_meV_per_atom": 73, "magnetic_order": "none"}, "notes_on_the_results": {"notes": ["The gradient at Pd1 and Pd2 is what is left of large parts that cancel. In our repeats of gradients over 0.3 × 10²¹ V/m² that passed our other checks, our DFT code's and VASP's sizes differed by over a quarter at 3 of 36 sites of Pd and 12 of 55 of Pt.", "At Y, Pd1 and Pd2, a coarser mesh of k-points may change the gradient by up to a quarter, or by 0.04 × 10²¹ V/m² where it is small."]}, "run_times": {"this_property": ["Our DFT code, r²SCAN single point with electric field gradients, 2 runs (10 atoms): 24 s (1,040 k-points) and 37 s (2,142 k-points) on 16 vCPUs (AMD EPYC)."]}}